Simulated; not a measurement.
{"case": "Pt in place of Zr at the interface of ZrB₂(0001) on GaN(0001)", "method": "The results below are calculated by density functional theory, and not measured. Each follows the name of its functional. The learned potential PET-MAD relaxed 18 starting structures. From its lowest, r²SCAN in our DFT code (PAW, 500 eV, Gaussian smearing of 0.1 eV) relaxed 4 to 0.02 eV/Å on a shifted 4×4 k-mesh, and gave the listed sites' values on 8×8. The slab has a dipole correction. Its two ends are held, at the distance that PET-MAD's relaxation or else the clean cell gave, unless r²SCAN's stress across it was over 0.3 GPa and so reset that. HSE06, also in our DFT code, ran on the whole cell at r²SCAN's structures. Its value is its difference from r²SCAN on 5×5, added to r²SCAN's. Taking that on 4×4 instead moves the energies and shifts that are given by up to 0.01 eV. For 2 of HSE06's sites our DFT code warned that a state with a gap or unpaired electrons might lie lower, which wasn't pursued. Band edges are the bulk crystal's in the same functional, placed in the cell by the potential at its atoms. For the lower density, only each region's lowest site, and any undistorted rival of a distorted one, were relaxed again by r²SCAN in a wider cell, with spin where they had it and values on 3×3. The meshes leave a change of under about 0.03 eV between the densities unresolved. A site has spin only where a moment is given. Nothing has spin–orbit coupling.", "check_against_measurements": "Too few measurements were found to check this method on compounds: r²SCAN missed 5 measured shifts of the barrier, all but one by hydrogen at an unknown density, by 0.06 eV (root mean square), against 0.14 eV for guessing no change. At contacts on Si and Ge the same method failed its checks of both segregation energies and shifts. No measurement tested a segregation or partition energy at a contact on a compound, which site is lowest, the barriers themselves, or any value in HSE06 or at the lower density.", "numerical_checks": "In 24 cases at contacts, r²SCAN single points in VASP came within 0.08 eV of our DFT code's for one segregation energy each and any shift, and a finer k-mesh moved those by up to 0.04 eV. A longer search found no lower site for that energy but for a form of Se in Si that only a dense sheet can take. A slab thinner by a fifth moved four dopants' energies at one contact by up to 0.07 eV from the semiconductor's interior and 0.13 eV from the metal's.", "limits": "This is one ordered interface at 0 K, with one dopant atom in each cell. It has no steps, dislocations, vacancies, clusters or second phases, which can dominate a real sample, and nothing tests whether so much of the dopant would dissolve.", "interface": "Calculated figures here are r²SCAN's, unless another method is named. ZrB₂ (AlB₂ type, space group P6/mmm, with a = 3.17 and c = 3.55 Å before straining) is laid with its (0001) face on GaN(0001), and its [1 0 −1 0] direction along the semiconductor's [1 0 −1 0]. The semiconductor has r²SCAN's own lattice, and the contact is strained to fit it, by +0.5% both along that direction and across it. That leaves it under a mean tension of 1.8 GPa, which a relaxed film lacks. That stress lowers a dopant's energy inside the contact by about 0.06 eV for each 5 Å³ that it adds, and does the opposite for one that shrinks the crystal. This orientation was picked because it fits a small cell, and needn't be the one in which a real film grows. The GaN ends in a plane of 4 Ga. The next plane has 4 Zr, and the one over it 8 B. The bonds from the semiconductor to the contact, up to 1.2 times the sum of the covalent radii, are 12 Ga–Zr of 2.96 Å. The slab has 24 Å of the semiconductor under 14 Å of the contact. The contact's far face is held on the strained crystal's sites, and is bare. Hydrogen closes 3 of the 4 bonds of the semiconductor's far face, and lone pairs fill the rest. A thick or doped crystal would screen the semiconductor's polarisation, but this slab doesn't, so an electron's energy falls by 0.036 eV for each Å of depth. The learned potential PET-MAD searched over where the contact begins and how the two lie, and r²SCAN relaxed 3 of its lowest structures. The lowest of those was taken, with chemical potentials in the middle of their range. Short anneals with that potential then found no lower arrangement of the same atoms. The search may have missed a lower structure, and kept only abrupt ones, so any mixing or further reaction of the two crystals is left out. The structure wasn't compared with a measured one.", "definitions": "The segregation energy is that of the cell with Pt on the lowest site found at the interface, less that with it on the lowest found in one side's interior, both in place of Zr. It is negative where the dopant prefers the interface, which reaches from about 2.8 Å under the boundary to 3.8 Å over it. The boundary is the height at which GaN, below, meets ZrB₂. The energies in sites count from that lowest site at the interface. Every cell is neutral and has one dopant, so in an interior too the dopants form a sheet. Its carriers can pass to the other side, 1 to 2 nm away, so that reference isn't a bulk crystal's at a set Fermi level. The shift is the doped cell's barrier for electrons less the clean cell's, from the electrostatic potential at the deep atoms of each side, so that it includes any band bending in the first 1 to 2 nm. The barrier for holes changes by as much the other way. A barrier lies between the Fermi level and a band edge of bulk GaN, and is negative where the Fermi level is in that band. It wasn't tried in place of Ga, N or B or as an interstitial, where it may lie lower.", "warnings": ["Some of these results are doubtful; see the notes after them."], "dopant_density_in_1e14_per_cm2": 2.85, "segregation_energy_eV": {"from the interior of ZrB₂": {"r2SCAN": -2.82, "HSE06": -2.86}}, "electron_barrier_shift_eV": {"r2SCAN": -0.47, "HSE06": -0.49}, "lowest_site_at_the_interface": {"relaxed_in": "r2SCAN", "place": "the first atomic layer of ZrB₂", "sort": "in place of Zr", "height_over_the_boundary_A": 1.2, "neighbours": "6 B at 2.43 to 2.54 Å, 3 Ga at 2.86 to 2.96 Å and 7 Zr at 3.13 to 3.45 Å", "replaces_atom": 84}, "barriers_eV": {"r2SCAN": {"clean": {"for electrons": 1.13, "for holes": 1.22}, "doped": {"for electrons": 0.66, "for holes": 1.69}}, "HSE06": {"clean": {"for electrons": 1.53, "for holes": 1.67}, "doped": {"for electrons": 1.04, "for holes": 2.16}}}, "at_a_lower_density_in_r2SCAN": {"dopant_density_in_1e14_per_cm2": 0.71, "segregation_energy_eV": {"from the interior of ZrB₂": -3.43}, "electron_barrier_shift_eV": -0.18, "neighbours_at_the_interface": "6 B at 2.43 to 2.46 Å, 3 Ga at 3.02 to 3.03 Å and 7 Zr at 3.16 to 3.42 Å"}, "sites": [{"relaxed_in": "r2SCAN", "place": "the first atomic layer of ZrB₂", "sort": "in place of Zr", "height_over_the_boundary_A": 1.2, "neighbours": "6 B at 2.43 to 2.54 Å, 3 Ga at 2.86 to 2.96 Å and 7 Zr at 3.13 to 3.45 Å", "replaces_atom": 84, "counts_as_the_interface": true, "energy_eV": {"r2SCAN": 0.0, "HSE06": 0.0}, "electron_barrier_shift_eV": {"r2SCAN": -0.47, "HSE06": -0.49}}, {"relaxed_in": "r2SCAN", "place": "the interior of ZrB₂", "sort": "in place of Zr", "height_over_the_boundary_A": 8.2, "neighbours": "12 B at 2.27 to 2.95 Å and 6 Zr at 2.85 to 3.53 Å", "replaces_atom": 108, "moved_off_that_site_A": 0.5, "counts_as_the_interface": false, "energy_eV": {"r2SCAN": 2.82, "HSE06": 2.86}}, {"relaxed_in": "r2SCAN", "place": "the interior of ZrB₂", "sort": "in place of Zr", "height_over_the_boundary_A": 8.6, "neighbours": "12 B at 2.34 to 2.87 Å and 7 Zr at 3.17 to 3.24 Å", "replaces_atom": 108, "counts_as_the_interface": false, "energy_eV": {"r2SCAN": 2.9}}], "change_in_an_electrons_potential_energy": {"about": "In r²SCAN, with the dopant on that lowest site: the median over the other atoms in slices of 4 Å, against the deep atoms of GaN.", "height_over_the_boundary_A": [-25, -22, -18, -14, -10, -6, -2, 2, 6, 10, 14], "eV": [0.0, 0.0, 0.0, 0.0, 0.0, 0.01, -0.05, 0.2, 0.44, 0.47, 0.47]}, "structures": {"about": "Cartesian positions in Å, both relaxed in r²SCAN. The doped one has the lowest site at the interface, and began from PET-MAD's relaxed structure. Atoms count from 1.", "cell": [[6.3657, 0.0, 0.0], [-3.1829, 5.5129, 0.0], [0.0, 0.0, 54.4399]], "boundary_z": 32.67, "held_atoms": [1, 2, 9, 10, 17, 18, 25, 26, 33, 34, 35, 112, 113, 114, 119, 120, 121, 126, 127, 128, 133, 134, 135], "clean": ["Ga 3.166 5.509 8.145", "N 1.573 4.589 7.519", "Ga 3.168 5.508 13.308", "N 3.167 5.509 10.063", "Ga 1.567 4.585 10.716", "N 1.578 4.590 12.660", "N 3.169 5.508 15.253", "Ga 1.577 4.589 15.900", "Ga 4.692 2.715 8.100", "N 3.166 1.834 7.464", "Ga 4.758 2.751 13.305", "N 4.765 2.756 10.059", "Ga 3.167 1.834 10.698", "N 3.168 1.833 12.652", "N 4.760 2.752 15.252", "Ga 3.169 1.833 15.901", "Ga 3.166 0.073 8.101", "N -1.607 4.589 7.519", "Ga -0.014 5.511 13.305", "N -0.016 5.501 10.059", "Ga -1.598 4.585 10.716", "N -1.607 4.590 12.659", "N -0.014 5.509 15.252", "Ga -1.605 4.589 15.900", "Ga 1.641 2.715 8.101", "N -0.017 1.836 7.519", "Ga 1.579 2.751 13.305", "N 1.569 2.756 10.059", "Ga -0.016 1.844 10.716", "N -0.015 1.832 12.660", "N 1.578 2.752 15.252", "Ga -0.014 1.833 15.900", "H 1.589 4.599 6.500", "H -1.624 4.599 6.500", "H -0.017 1.816 6.500", "Ga 3.170 5.508 18.494", "N 1.578 4.589 17.846", "Ga 3.171 5.508 23.683", "N 3.171 5.508 20.440", "Ga 1.579 4.589 21.088", "N 1.580 4.589 23.035", "Ga 4.761 2.752 18.494", "N 3.170 1.833 17.847", "Ga 4.763 2.752 23.683", "N 4.762 2.752 20.440", "Ga 3.171 1.833 21.088", "N 3.171 1.833 23.034", "Ga -0.013 5.508 18.494", "N -1.604 4.589 17.846", "Ga -0.011 5.508 23.683", "N -0.012 5.508 20.440", "Ga -1.604 4.589 21.088", "N -1.603 4.589 23.035", "Ga 1.578 2.752 18.494", "N -0.013 1.833 17.846", "Ga 1.580 2.751 23.683", "N 1.579 2.752 20.440", "Ga -0.012 1.833 21.088", "N -0.012 1.833 23.034", "Ga 3.173 5.508 28.872", "N 3.172 5.508 25.629", "Ga 1.581 4.589 26.277", "N 1.581 4.589 28.224", "N 3.173 5.508 30.814", "Ga 1.582 4.589 31.513", "Ga 4.764 2.751 28.872", "N 4.763 2.751 25.629", "Ga 3.172 1.833 26.277", "N 3.172 1.833 28.224", "N 4.765 2.751 30.814", "Ga 3.173 1.833 31.513", "Ga -0.010 5.508 28.872", "N -0.011 5.508 25.629", "Ga -1.602 4.589 26.277", "N -1.602 4.589 28.224", "N -0.010 5.508 30.814", "Ga -1.601 4.589 31.513", "Ga 1.581 2.751 28.872", "N 1.580 2.751 25.629", "Ga -0.011 1.833 26.277", "N -0.010 1.833 28.224", "N 1.582 2.751 30.814", "Ga -0.010 1.832 31.513", "Zr 4.767 2.749 33.839", "B -0.006 1.830 35.549", "B 4.768 0.911 35.538", "Zr 4.769 2.748 37.330", "B -0.005 1.829 39.098", "B 4.769 0.911 39.097", "Zr 3.176 5.506 33.839", "B -1.598 4.587 35.549", "B 3.176 3.668 35.538", "Zr 3.178 5.505 37.330", "B -1.596 4.586 39.097", "B 3.177 3.667 39.097", "Zr 1.584 2.749 33.839", "B 3.176 1.830 35.549", "B 1.585 0.911 35.538", "Zr 1.586 2.748 37.330", "B 3.178 1.829 39.098", "B 1.586 0.911 39.097", "Zr -0.007 5.506 33.838", "B 1.585 4.587 35.549", "B -0.006 3.668 35.538", "Zr -0.005 5.505 37.330", "B 1.587 4.586 39.098", "B -0.006 3.668 39.097", "Zr 4.769 2.749 40.865", "B -0.004 1.829 42.635", "B 4.769 0.911 42.634", "Zr 4.770 2.748 44.408", "B -0.004 1.829 46.170", "B 4.770 0.911 46.170", "Zr 4.770 2.748 47.940", "Zr 3.178 5.505 40.865", "B -1.596 4.586 42.635", "B 3.178 3.668 42.635", "Zr 3.178 5.505 44.408", "B -1.596 4.586 46.170", "B 3.179 3.667 46.170", "Zr 3.179 5.505 47.940", "Zr 1.586 2.748 40.865", "B 3.179 1.829 42.635", "B 1.586 0.911 42.634", "Zr 1.587 2.748 44.408", "B 3.179 1.829 46.170", "B 1.587 0.911 46.170", "Zr 1.587 2.748 47.940", "Zr -0.005 5.505 40.865", "B 1.587 4.586 42.635", "B -0.005 3.667 42.635", "Zr -0.004 5.505 44.408", "B 1.587 4.586 46.170", "B -0.004 3.667 46.170", "Zr -0.004 5.505 47.940"], "doped": ["Ga 3.166 5.509 8.223", "N 1.573 4.589 7.597", "Ga 3.170 5.507 13.385", "N 3.167 5.508 10.141", "Ga 1.567 4.584 10.793", "N 1.579 4.589 12.737", "N 3.172 5.506 15.330", "Ga 1.580 4.587 15.977", "Ga 4.692 2.715 8.179", "N 3.166 1.834 7.542", "Ga 4.759 2.749 13.382", "N 4.766 2.755 10.137", "Ga 3.168 1.833 10.775", "N 3.169 1.832 12.729", "N 4.762 2.749 15.328", "Ga 3.172 1.830 15.977", "Ga 3.166 0.073 8.179", "N -1.607 4.589 7.597", "Ga -0.013 5.509 13.382", "N -0.015 5.501 10.137", "Ga -1.598 4.584 10.793", "N -1.606 4.589 12.737", "N -0.011 5.506 15.328", "Ga -1.602 4.587 15.977", "Ga 1.641 2.715 8.179", "N -0.017 1.836 7.597", "Ga 1.580 2.749 13.382", "N 1.570 2.755 10.137", "Ga -0.015 1.843 10.793", "N -0.013 1.831 12.737", "N 1.580 2.750 15.329", "Ga -0.011 1.831 15.976", "H 1.589 4.599 6.579", "H -1.624 4.599 6.579", "H -0.017 1.816 6.579", "Ga 3.175 5.505 18.571", "N 1.583 4.586 17.923", "Ga 3.178 5.501 23.758", "N 3.177 5.504 20.517", "Ga 1.586 4.585 21.162", "N 1.588 4.584 23.107", "Ga 4.766 2.748 18.571", "N 3.174 1.829 17.923", "Ga 4.772 2.746 23.765", "N 4.768 2.747 20.518", "Ga 3.177 1.829 21.166", "N 3.180 1.828 23.113", "Ga -0.009 5.505 18.571", "N -1.600 4.586 17.923", "Ga -0.001 5.501 23.757", "N -0.007 5.504 20.517", "Ga -1.597 4.584 21.166", "N -1.594 4.583 23.113", "Ga 1.583 2.748 18.571", "N -0.009 1.830 17.923", "Ga 1.589 2.749 23.758", "N 1.585 2.747 20.517", "Ga -0.006 1.829 21.166", "N -0.003 1.828 23.113", "Ga 3.190 5.502 28.971", "N 3.178 5.498 25.704", "Ga 1.590 4.583 26.369", "N 1.590 4.583 28.330", "N 3.191 5.494 30.938", "Ga 1.588 4.585 31.586", "Ga 4.780 2.742 28.876", "N 4.775 2.745 25.715", "Ga 3.175 1.822 26.350", "N 3.172 1.817 28.293", "N 4.792 2.738 30.760", "Ga 3.264 1.876 31.599", "Ga -0.006 5.506 28.976", "N 0.004 5.499 25.703", "Ga -1.591 4.592 26.349", "N -1.589 4.598 28.293", "N -0.009 5.509 30.949", "Ga -1.593 4.494 31.598", "Ga 1.596 2.739 28.972", "N 1.592 2.751 25.703", "Ga 0.009 1.821 26.349", "N 0.021 1.815 28.292", "N 1.604 2.742 30.939", "Ga -0.049 1.856 31.599", "Pt 4.700 2.778 33.900", "B 0.003 1.825 35.559", "B 4.764 0.907 35.539", "Zr 4.764 2.751 37.349", "B -0.007 1.831 39.091", "B 4.766 0.912 39.087", "Zr 3.179 5.526 33.835", "B -1.600 4.602 35.558", "B 3.159 3.678 35.547", "Zr 3.175 5.507 37.317", "B -1.598 4.588 39.090", "B 3.174 3.669 39.089", "Zr 1.567 2.736 33.835", "B 3.161 1.825 35.558", "B 1.581 0.913 35.546", "Zr 1.583 2.750 37.317", "B 3.175 1.830 39.090", "B 1.584 0.912 39.094", "Zr -0.021 5.511 33.836", "B 1.584 4.587 35.555", "B -0.006 3.673 35.538", "Zr -0.007 5.506 37.315", "B 1.584 4.587 39.097", "B -0.007 3.669 39.087", "Zr 4.767 2.750 40.858", "B -0.006 1.831 42.634", "B 4.768 0.912 42.633", "Zr 4.769 2.749 44.408", "B -0.004 1.830 46.170", "B 4.770 0.911 46.170", "Zr 4.770 2.748 47.940", "Zr 3.176 5.506 40.856", "B -1.597 4.586 42.634", "B 3.177 3.668 42.634", "Zr 3.178 5.505 44.409", "B -1.596 4.586 46.170", "B 3.179 3.667 46.170", "Zr 3.179 5.505 47.940", "Zr 1.585 2.750 40.856", "B 3.178 1.831 42.634", "B 1.586 0.911 42.631", "Zr 1.586 2.749 44.409", "B 3.179 1.830 46.170", "B 1.587 0.911 46.170", "Zr 1.587 2.748 47.940", "Zr -0.007 5.506 40.855", "B 1.585 4.587 42.631", "B -0.006 3.668 42.633", "Zr -0.005 5.505 44.409", "B 1.587 4.586 46.170", "B -0.004 3.667 46.170", "Zr -0.004 5.505 47.940"]}, "notes_on_the_results": {"warnings": ["The built-in field brings a band edge of GaN to r²SCAN's Fermi level deep in the doped slab, where carriers limit the shift.", "Inside ZrB₂, the lowest site is a distorted one only at the higher density, and the lower density's values take an undistorted one.", "The clean cell has a built-in field, so its band edges are followed to the boundary, and in r²SCAN its barriers change by 0.03 eV for each Å by which that is placed differently.", "In r²SCAN the segregation energy from ZrB₂ changes by −0.61 eV at the lower density, so the main value isn't a lone dopant's."]}, "run_times": ["r²SCAN relaxation in our DFT code, 5 runs (135 atoms): 145 to 462 s each on 16 vCPUs (AMD EPYC).", "search of the dopant's sites with the learned potential PET-MAD (135 atoms): 107 s on 16 vCPUs (AMD EPYC).", "r²SCAN single point in our DFT code, 10 runs (135 atoms): 129 to 590 s each on 16 vCPUs (AMD EPYC).", "HSE06 single point in our DFT code, 3 runs (135 atoms): 416 to 447 s each on 60 vCPUs (Intel Xeon).", "HSE06 single point in our DFT code, 3 runs (135 atoms): 260 to 333 s each on 32 vCPUs (AMD EPYC).", "r²SCAN relaxation in our DFT code, 4 runs (540 atoms): 251 to 1,177 s each on 32 vCPUs (AMD EPYC).", "r²SCAN single point in our DFT code, 4 runs (540 atoms): 197 to 870 s each on 60 vCPUs (Intel Xeon).", "r²SCAN band edges of a bulk crystal in our DFT code, 2 runs (4 atoms): 7 to 9 s each on 16 vCPUs (AMD EPYC).", "HSE06 band edges of a bulk crystal in our DFT code (4 atoms): 11 s on 16 vCPUs (AMD EPYC)."]}